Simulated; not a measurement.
{"material": "amorphous Si₅₅Ge₂₇Mg₁₈ oxide", "family": "silicate glasses and oxynitrides", "design": {"base": "Si", "second": "Mg", "second_percent": 18, "third": "Ge", "third_percent": 27, "fourth": null, "fourth_percent": 0, "nitrogen": 0}, "nominal_atomic_percent": {"Ge": 9.57, "Mg": 6.38, "O": 64.54, "Si": 19.5}, "method": "One cell of this glass, which learned potentials quenched from the melt and DFT then relaxed. One cell's values scatter about the glass's. Springs kept the hot anions from pairing. So fast a quench leaves more disorder than a real glass has, and the composition may really crystallise or unmix. VASP then calculated the cells in r²SCAN+rVV10 at one k-point, without spin. A cell counts as relaxed if no force is over 0.15 eV/Å. A learned potential proposes how the ions follow a strain or a field, and directions in which it slides are pinned. That can leave one cell's modulus a fifth too high. The moduli are Voigt's averages, an upper bound. Neighbours are counted within 1.32 times the cation's usual distance to its three nearest anions, and their means are over the cations. The mean bond length averages each kind of bond's median. The formation energy is from the elements' crystals and molecules, whose runs had their own cutoff and k-meshes, with no correction. The electrons' responses are plain r²SCAN's. The spectrum is of independent electrons on a finer mesh, with the empty bands raised by HSE06's shift. Tauc's line is fitted where α is 30,000 to 200,000 per cm, and no gap is given where it ends well below the cells' lowest transitions. The index is at 633 nm, from ε∞ in a finite field, with that spectrum's dispersion.", "check_against_measurements": {"summary": "Against measurements on dense films and bulk glasses of oxides and oxynitrides, this method's mean error, and its root-mean-square error in a change, were: density 1% low and 5% (45 cases); Young's modulus 18% low and 21% (29 cases); index 1% high and 3% (34 cases); dielectric constant κ 3% low and 37% (76 cases); Tauc gap 13% low and 23% (31 cases, and 1 with no value). Over amorphous materials of all sorts, they were 1% high and 2% for 50 bond lengths, and 1% high and 13% for 53 coordination numbers. No formation energy or thermal conductivity was compared.", "properties": {"density": {"bar": "met", "least_change_taken_as_resolved": "12%"}, "Young's modulus": {"bar": "missed, with an error in a change of 21% (23% among films), against a bar of 11% and 64% for predicting no change", "least_change_taken_as_resolved": "26%"}, "refractive index": {"bar": "missed, with an error in a change of 4.1% among films, against a bar of 3.5% and 19% for predicting no change", "least_change_taken_as_resolved": "7%"}, "dielectric constant κ": {"bar": "missed, with an error in a change of 37% (45% among films), against a bar of 15% and 90% for predicting no change", "least_change_taken_as_resolved": "57%"}, "Tauc gap": {"bar": "missed, with an error in a change of 23%, against a bar of 9% and 39% for predicting no change", "least_change_taken_as_resolved": "26%"}, "mean bond length": {"bar": "missed, with an error in a change of 2.7% among films, against a bar of 2% and 22% for predicting no change", "least_change_taken_as_resolved": "4%"}, "mean coordination number": {"bar": "missed, with an error in a change of 13% (15% among films), against a bar of 10% and 69% for predicting no change", "least_change_taken_as_resolved": "17%"}}}, "atoms_in_the_cell": {"Ge": 10, "Mg": 6, "O": 64, "Si": 19}, "density_g_per_cm3": 2.963, "youngs_modulus_gpa": 70.193, "mean_coordination": 4.171, "mean_bond_length_angstrom": 1.736, "formation_energy_ev_per_atom": -2.603, "bulk_modulus_gpa": 43.362, "shear_modulus_gpa": 28.529, "failures": [], "structure_from_the_learned_potential": {"cubic_cell_side_angstrom": 11.107, "positions_angstrom": {"Ge": [[7.038, 11.084, 8.154], [8.71, 3.606, 2.482], [8.342, 10.683, 0.008], [5.081, 2.385, 8.499], [10.041, 11.041, 7.179], [10.369, 8.336, 3.454], [10.972, 7.991, 7.53], [8.21, 6.34, 7.873], [9.914, 1.5, 4.449], [2.655, 7.803, 8.597]], "Mg": [[5.441, 10.058, 0.628], [4.801, 4.574, 11.035], [7.679, 4.977, 10.521], [7.065, 9.385, 3.172], [6.051, 7.174, 0.972], [8.23, 8.757, 5.927]], "O": [[7.461, 1.416, 7.124], [6.994, 7.508, 2.741], [6.61, 9.306, 5.076], [6.72, 3.189, 5.421], [2.801, 6.407, 5.159], [8.491, 10.245, 7.188], [7.355, 10.034, 1.272], [2.138, 6.14, 2.662], [5.792, 5.897, 9.994], [2.681, 11.048, 3.328], [5.96, 1.071, 9.173], [4.169, 2.723, 10.054], [1.525, 7.447, 7.279], [0.237, 7.837, 0.497], [4.956, 9.798, 2.559], [9.33, 3.878, 0.794], [0.663, 3.228, 1.234], [4.01, 4.637, 3.692], [8.215, 1.055, 4.51], [8.057, 5.082, 3.061], [5.768, 0.712, 5.223], [2.085, 1.313, 5.553], [10.325, 1.304, 6.136], [9.9, 3.054, 3.635], [2.671, 3.879, 5.935], [7.504, 5.458, 6.523], [8.142, 1.33, 0.037], [5.518, 1.237, 0.816], [6.517, 3.53, 0.042], [10.012, 10.183, 0.067], [10.976, 2.888, 9.931], [5.536, 8.399, 10.599], [2.843, 8.451, 3.408], [5.983, 3.763, 7.966], [3.87, 10.989, 10.585], [1.517, 10.086, 0.307], [3.129, 4.085, 1.304], [5.709, 10.221, 7.356], [9.399, 7.37, 6.894], [7.843, 6.345, 0.717], [9.106, 9.152, 4.265], [0.115, 5.349, 10.794], [2.065, 6.83, 9.941], [8.815, 5.291, 9.033], [1.722, 0.895, 9.616], [9.699, 7.018, 2.538], [2.83, 1.635, 0.918], [0.189, 0.715, 3.73], [3.839, 1.975, 7.361], [11.086, 9.642, 6.948], [7.639, 10.228, 9.584], [10.696, 7.544, 9.195], [2.09, 2.494, 3.256], [0.025, 9.504, 2.402], [1.249, 2.548, 7.724], [2.393, 9.503, 8.956], [6.979, 7.556, 8.325], [4.071, 9.873, 5.174], [4.324, 7.468, 8.345], [4.625, 5.984, 1.408], [0.541, 7.569, 4.404], [4.973, 5.143, 6.026], [7.418, 2.451, 2.267], [10.438, 0.735, 8.665]], "Si": [[2.136, 2.852, 1.701], [1.764, 1.073, 3.988], [0.127, 9.415, 0.81], [8.18, 6.526, 2.28], [10.813, 3.855, 0.1], [2.457, 2.443, 6.644], [2.045, 7.175, 3.94], [0.485, 6.85, 10.374], [6.317, 4.375, 6.467], [7.07, 1.607, 5.554], [3.598, 5.001, 5.219], [5.525, 10.269, 5.738], [5.66, 7.374, 9.327], [3.507, 5.336, 2.32], [0.531, 1.787, 8.964], [4.121, 1.433, 11.098], [6.927, 2.148, 0.742], [3.703, 9.802, 3.575], [2.315, 10.593, 10.124]]}}, "structure_relaxed_by_dft": {"cubic_cell_side_angstrom": 11.084, "positions_angstrom": {"Ge": [[7.017, 11.05, 8.141], [8.681, 3.611, 2.496], [8.339, 10.661, 0.013], [5.088, 2.387, 8.477], [10.011, 11.011, 7.161], [10.35, 8.33, 3.467], [10.965, 7.974, 7.497], [8.215, 6.318, 7.857], [9.882, 1.485, 4.439], [2.659, 7.783, 8.569]], "Mg": [[5.429, 10.046, 0.617], [4.79, 4.575, 11.007], [7.667, 4.969, 10.504], [7.03, 9.389, 3.167], [6.042, 7.175, 0.972], [8.189, 8.718, 5.917]], "O": [[7.431, 1.408, 7.104], [6.973, 7.514, 2.743], [6.582, 9.283, 5.068], [6.715, 3.18, 5.391], [2.815, 6.404, 5.145], [8.461, 10.206, 7.175], [7.338, 10.018, 1.274], [2.116, 6.11, 2.66], [5.797, 5.888, 9.969], [2.672, 11.025, 3.312], [5.953, 1.067, 9.165], [4.165, 2.731, 10.029], [1.538, 7.417, 7.245], [0.242, 7.816, 0.508], [4.944, 9.777, 2.546], [9.302, 3.879, 0.807], [0.661, 3.214, 1.229], [4.017, 4.629, 3.678], [8.184, 1.025, 4.489], [8.021, 5.085, 3.078], [5.728, 0.702, 5.212], [2.076, 1.303, 5.547], [10.295, 1.307, 6.125], [9.871, 3.056, 3.65], [2.657, 3.877, 5.914], [7.512, 5.448, 6.497], [8.14, 1.334, 0.052], [5.515, 1.227, 0.811], [6.499, 3.527, 0.046], [10.013, 10.174, 0.078], [10.932, 2.884, 9.911], [5.526, 8.39, 10.569], [2.826, 8.425, 3.368], [6.004, 3.76, 7.949], [3.867, 10.969, 10.548], [1.536, 10.058, 0.313], [3.129, 4.076, 1.295], [5.673, 10.189, 7.353], [9.391, 7.35, 6.867], [7.829, 6.335, 0.725], [9.095, 9.155, 4.282], [0.115, 5.339, 10.774], [2.077, 6.814, 9.923], [8.819, 5.27, 9.023], [1.709, 0.897, 9.596], [9.677, 7.01, 2.552], [2.836, 1.626, 0.921], [0.182, 0.707, 3.71], [3.837, 1.98, 7.344], [11.081, 9.629, 6.924], [7.628, 10.199, 9.574], [10.69, 7.544, 9.172], [2.086, 2.493, 3.255], [0.04, 9.488, 2.413], [1.238, 2.551, 7.709], [2.384, 9.483, 8.925], [6.981, 7.543, 8.295], [4.038, 9.827, 5.161], [4.33, 7.452, 8.309], [4.61, 5.991, 1.397], [0.541, 7.552, 4.418], [4.97, 5.129, 6.022], [7.389, 2.45, 2.28], [10.396, 0.731, 8.651]], "Si": [[2.134, 2.842, 1.697], [1.756, 1.068, 3.981], [0.144, 9.394, 0.819], [8.156, 6.524, 2.29], [10.783, 3.849, 0.104], [2.448, 2.441, 6.631], [2.037, 7.156, 3.933], [0.491, 6.837, 10.355], [6.322, 4.365, 6.443], [7.04, 1.591, 5.532], [3.599, 4.991, 5.208], [5.486, 10.236, 5.734], [5.661, 7.365, 9.297], [3.499, 5.328, 2.311], [0.513, 1.787, 8.943], [4.118, 1.434, 11.065], [6.915, 2.146, 0.748], [3.683, 9.775, 3.558], [2.311, 10.574, 10.095]]}}, "run_times": ["melt and quench on the learned potential PET-MAD-S 1.6 (with VASP's single points, to correct its pressure), 6 runs (98 to 102 atoms): 6,902 to 11,132 s each on 4 vCPUs (AMD EPYC).", "r²SCAN+rVV10 relaxation in VASP, 6 runs (98 to 102 atoms): 479 to 1,460 s each on 16 vCPUs (AMD EPYC, Intel Xeon).", "r²SCAN response to a field in VASP, 4 runs (98 to 102 atoms): 906 to 2,189 s each on 16 vCPUs (AMD EPYC, Intel Xeon).", "r²SCAN response to a field in VASP (again, by damped steps, as the Born charges had missed their sum rule), 3 runs (98 to 102 atoms): 2,632 to 3,063 s each on 16 vCPUs (AMD EPYC).", "r²SCAN+rVV10 force constants in VASP, 4 runs (98 to 102 atoms): 836 to 1,601 s each on 16 vCPUs (AMD EPYC, Intel Xeon).", "r²SCAN+rVV10 elastic constants in VASP, 6 runs (98 to 102 atoms): 1,424 to 2,172 s each on 16 vCPUs (AMD EPYC, Intel Xeon).", "HSE06 levels in VASP, 4 runs (98 to 102 atoms): 235 to 286 s each on 16 vCPUs (AMD EPYC, Intel Xeon).", "r²SCAN optical spectrum in VASP, 4 runs (98 to 102 atoms): 385 to 929 s each on 16 vCPUs (AMD EPYC, Intel Xeon)."]}